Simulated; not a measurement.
{"formula": "CaPtGeO6", "space_group": "P-31c", "property": "relaxed structure and formation energy", "method": {"name": "r²SCAN", "program": "our DFT code", "known_error": "On oxides and halides in our tests, it missed measured formation enthalpies by 0.07 eV per atom and volumes by 1% on average. Its competing phases and elements may have used any of our builds. Put on one zero, their energies agreed within 0.13 meV per atom in nine of ten, but about one magnetic run in fifty ended in another state."}, "notes": ["A learned potential took the relaxation's first steps, and DFT finished it. No distortion of lower symmetry was looked for, except any that an order of spins or orbitals brings, so the crystal may be unstable against one.", "The values with spin–orbit coupling rest on a further run, with no atom moved and the spins started along c. All the others leave it out. In our tests on six compounds, our DFT code and VASP differed by 0.01 eV per atom on average in the coupling's effect on the formation energy.", "The hull is built from a list of measured and predicted phases of these elements, in the same method. Most of those were relaxed by a learned potential and then loosely by DFT, which in a few left the potential's cell as it was.", "In our tests the cohesive energies of 22 transition metals missed by 0.4 eV per atom on average, and a compound carries its elements' errors in proportion.", "The formation energy is relative to fcc Ca, fcc Pt, diamond Ge and O₂ molecules.", "Our list of phases has no other structure of this formula, so none was compared.", "With spin–orbit coupling a gap in r²SCAN is usually too narrow, so it needn't be nearer the real one than the gap without.", "The magnetic orders were compared without spin–orbit coupling, which is strong on Pt, and can change which is lowest.", "r²SCAN can choose the wrong magnetic order, or give one to a crystal that really has none."], "caution": "Some of these results are doubtful; see the notes after them.", "values": {"formation_energy_eV_per_atom": -1.529, "energy_above_hull_meV_per_atom": 99, "cohesive_energy_eV_per_atom": 4.72, "band_gap_eV": 0.22, "gap_is_direct": false, "least_direct_gap_eV": 0.39, "density_g_per_cm3": 6.0, "volume_Å3_per_atom": 12.42, "magnetic_order": "antiferromagnetic", "kind_of_order_is_decided_in_this_method": true, "net_moment_μB_per_formula_unit": 0.0, "formation_energy_with_spin_orbit_eV_per_atom": -1.543, "band_gap_with_spin_orbit_eV": 0.0, "dimensions_of_bonding": 3, "is_polar": false, "nearest_neighbours_Å": {"Ge–O": 1.89, "Pt–O": 1.95, "Ca–O": 2.36}, "neighbours": {"Ca": "6 O at 2.36 Å [CaO₆ octahedron, angles 85 to 95°]", "Pt": "6 O at 1.95 Å [PtO₆ octahedron, angles 79 to 94°]", "Ge": "6 O at 1.89 Å [GeO₆ octahedron, angles 82 to 93°]", "O": "1 Ge at 1.89 Å, 1 Pt at 1.95 Å (Ge–O–Pt 99°) and 1 Ca at 2.36 Å"}, "shortest_distances_of_other_pairs_Å": {"Pt–Ge": 2.93, "Ca–Pt": 3.86, "Ca–Ge": 3.86}, "lowest_mixture_of_other_formulas": [{"formula": "CaGe2O5", "space_group": "Pbam", "share_of_atoms": 0.444, "formation_energy_eV_per_atom": -2.285, "structure_is_from": "the Materials Project"}, {"formula": "Ca2Pt3O8", "space_group": "R-3m", "share_of_atoms": 0.361, "formation_energy_eV_per_atom": -1.543, "structure_is_from": "the Materials Project"}, {"formula": "O2", "space_group": "C2/m", "share_of_atoms": 0.111, "formation_energy_eV_per_atom": -0.028, "structure_is_from": "the Materials Project"}, {"formula": "PtO2", "space_group": "Pnnm", "share_of_atoms": 0.083, "formation_energy_eV_per_atom": -0.625, "structure_is_from": "the Materials Project"}], "energy_above_that_mixture_meV_per_atom": 99}, "structure": {"cell": {"a": 5.067, "c": 10.054}, "sites": [["Ca", "2b", 0, 0, 0], ["Pt", "2c", "1/3", "2/3", 0.25], ["Ge", "2d", "2/3", "1/3", 0.25], ["O", "12i", 0.0089, 0.3682, 0.6469]], "relaxed_in": "r²SCAN", "before_relaxation": {"source": "a calculated one from the Alexandria database", "space_group": "P-31c", "cell": {"a": 5.144, "c": 10.15}, "sites": [["Ca", "2b", 0, 0, 0], ["Pt", "2c", "1/3", "2/3", 0.25], ["Ge", "2d", "2/3", "1/3", 0.25], ["O", "12i", 0.0091, 0.3678, 0.6463]]}}, "notes_on_the_results": {"notes": ["Through its 6 O, Ca shares corners with 6 Pt and 6 Ge. Through its 6 O, Pt shares edges with 3 Ge, and corners with 6 Ca. Through its 6 O, Ge shares edges with 3 Pt, and corners with 6 Ca.", "The CaGe₂O₅ in the mixture lies 2 meV per atom below a measured form, which is in space group P-1 (COD 8103645).", "The band gap is indirect, from a point near k = (0.33, 0.33, 0.17) to A. The least direct gap lies at a point near k = (0.33, 0.33, 0.17). Here k is in the reciprocal axes of the conventional cell.", "With spin–orbit coupling it has no gap, as the valence and conduction bands overlap by at least 0.07 eV.", "Without a U, the gap in r²SCAN of a compound with moments on an open d shell can be several times too narrow.", "By the formula's charges, its Pt has four 5d electrons, and in an octahedron spin–orbit coupling usually leaves such an ion with no moment (J = 0). So the real crystal may well have no moments on Pt, and no order of them. In our tests K₂OsBr₆ and Ba₂YIrO₆ kept their moments even with the coupling, though both are really non-magnetic (Warzanowski et al., doi:10.1103/PhysRevB.108.125120, 2023; and Hammerath et al., arXiv:1707.06027, 2017)."]}, "run_times": {"relaxation_and_ground_state": ["The learned potential PET-MAD, first guess at the structure, which DFT may not use (18 atoms): 20 s on 4 vCPUs (AMD EPYC).", "Our DFT code, r²SCAN single point, 4 runs (18 atoms): from 9 s (150 k-points, light settings) to 34 s (150 k-points, spin-polarised, light settings) on 4 vCPUs (AMD EPYC), summing to 73 s.", "Our DFT code, r²SCAN single point, 7 runs (spin-polarised): from 9 s (18 atoms, 192 k-points, light settings) to 39 s (36 atoms, 96 k-points, light settings) on 16 vCPUs (AMD EPYC), summing to 2.4 min.", "Our DFT code, r²SCAN relaxation (18 atoms, 256 k-points, spin-polarised, 5 steps): 19 s on 16 vCPUs (AMD EPYC).", "Our DFT code, r²SCAN single point with band energies, 2 runs (18 atoms, 256 k-points, spin-polarised): 18 s (bands at 16 k-points) and 27 s (bands at 73 k-points) on 16 vCPUs (AMD EPYC).", "Our DFT code, r²SCAN single point with band energies (18 atoms, 75 k-points, bands at 10 k-points, spin-polarised): 24 s on 4 vCPUs (AMD EPYC).", "Our DFT code, r²SCAN+SOC single point with band energies, 2 runs (18 atoms, 75 k-points): 23 s (bands at 10 k-points) and 23 s (with a search for the band edges over many further k-points) on 16 vCPUs (AMD EPYC).", "Together these used 76 vCPU-minutes."]}}